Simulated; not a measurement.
{"material": "amorphous Hf₆₂Si₃₈ oxide", "family": "amorphous high-κ oxides", "design": {"base": "Hf", "second": "Si", "second_percent": 38, "third": null, "third_percent": 0, "fourth": null, "fourth_percent": 0, "nitrogen": 0}, "nominal_atomic_percent": {"Hf": 20.67, "O": 66.67, "Si": 12.67}, "method": "One cell of this glass, which learned potentials quenched from the melt and DFT then relaxed. One cell's values scatter about the glass's. Springs kept the hot anions from pairing. So fast a quench leaves more disorder than a real glass has, and the composition may really crystallise or unmix. VASP then calculated the cells in r²SCAN+rVV10 at one k-point, without spin. A cell counts as relaxed if no force is over 0.15 eV/Å. A learned potential proposes how the ions follow a strain or a field, and directions in which it slides are pinned. That can leave one cell's modulus a fifth too high. The moduli are Voigt's averages, an upper bound. Neighbours are counted within 1.32 times the cation's usual distance to its three nearest anions, and their means are over the cations. The mean bond length averages each kind of bond's median. The formation energy is from the elements' crystals and molecules, whose runs had their own cutoff and k-meshes, with no correction. The electrons' responses are plain r²SCAN's. The spectrum is of independent electrons on a finer mesh, with the empty bands raised by HSE06's shift. Tauc's line is fitted where α is 30,000 to 200,000 per cm, and no gap is given where it ends well below the cells' lowest transitions. The index is at 633 nm, from ε∞ in a finite field, with that spectrum's dispersion.", "check_against_measurements": {"summary": "Against measurements on dense films and bulk glasses of oxides and oxynitrides, this method's mean error, and its root-mean-square error in a change, were: density 1% low and 5% (45 cases); Young's modulus 18% low and 21% (29 cases); index 1% high and 3% (34 cases); dielectric constant κ 3% low and 37% (76 cases); Tauc gap 13% low and 23% (31 cases, and 1 with no value). Over amorphous materials of all sorts, they were 1% high and 2% for 50 bond lengths, and 1% high and 13% for 53 coordination numbers. No formation energy or thermal conductivity was compared.", "properties": {"density": {"bar": "met", "least_change_taken_as_resolved": "12%"}, "Young's modulus": {"bar": "missed, with an error in a change of 21% (23% among films), against a bar of 11% and 64% for predicting no change", "least_change_taken_as_resolved": "26%"}, "refractive index": {"bar": "missed, with an error in a change of 4.1% among films, against a bar of 3.5% and 19% for predicting no change", "least_change_taken_as_resolved": "7%"}, "dielectric constant κ": {"bar": "missed, with an error in a change of 37% (45% among films), against a bar of 15% and 90% for predicting no change", "least_change_taken_as_resolved": "57%"}, "Tauc gap": {"bar": "missed, with an error in a change of 23%, against a bar of 9% and 39% for predicting no change", "least_change_taken_as_resolved": "26%"}, "mean bond length": {"bar": "missed, with an error in a change of 2.7% among films, against a bar of 2% and 22% for predicting no change", "least_change_taken_as_resolved": "4%"}, "mean coordination number": {"bar": "missed, with an error in a change of 13% (15% among films), against a bar of 10% and 69% for predicting no change", "least_change_taken_as_resolved": "17%"}}}, "atoms_in_the_cell": {"Hf": 21, "O": 68, "Si": 13}, "density_g_per_cm3": 6.608, "youngs_modulus_gpa": 100.179, "mean_coordination": 5.441, "mean_bond_length_angstrom": 1.987, "formation_energy_ev_per_atom": -3.387, "static_dielectric_constant": 12.974, "refractive_index": 1.864, "tauc_gap_ev": 5.739, "bulk_modulus_gpa": 85.028, "shear_modulus_gpa": 38.423, "electronic_dielectric_constant": 3.395, "hse06_gap_between_levels_at_gamma_ev": 5.252, "failures": [], "structure_from_the_learned_potential": {"cubic_cell_side_angstrom": 10.952, "positions_angstrom": {"Hf": [[1.674, 0.717, 8.501], [10.751, 9.029, 7.167], [4.788, 9.137, 8.522], [0.591, 3.969, 9.538], [7.524, 8.468, 2.479], [3.039, 10.14, 0.282], [0.237, 3.835, 3.586], [8.824, 6.65, 4.878], [5.931, 5.45, 3.262], [3.331, 7.486, 2.039], [3.599, 2.33, 1.022], [0.133, 9.386, 3.587], [7.834, 8.222, 8.477], [5.95, 6.859, 0.011], [8.303, 4.799, 9.247], [9.497, 3.507, 6.397], [6.289, 3.768, 6.106], [3.738, 2.502, 4.228], [0.509, 7.972, 10.055], [6.306, 10.351, 0.097], [8.668, 4.814, 1.384]], "O": [[10.262, 4.317, 8.028], [4.637, 0.477, 0.526], [9.969, 4.397, 10.634], [8.773, 9.714, 6.987], [2.902, 4.116, 5.556], [8.153, 6.306, 8.12], [3.248, 10.582, 9.286], [4.653, 10.309, 4.58], [10.666, 7.524, 0.897], [2.155, 8.378, 0.323], [4.779, 4.116, 7.316], [5.879, 5.013, 1.208], [3.676, 9.501, 2.287], [4.28, 1.13, 2.818], [3.836, 6.27, 0.315], [10.746, 0.346, 4.26], [3.569, 3.556, 2.535], [1.316, 5.995, 10.088], [10.264, 1.051, 1.309], [0.78, 9.848, 8.975], [7.988, 1.156, 2.924], [9.504, 3.15, 2.795], [6.185, 4.979, 9.659], [8.012, 6.108, 0.015], [1.819, 5.981, 1.668], [7.669, 3.44, 0.076], [6.046, 7.524, 9.134], [5.223, 3.935, 4.413], [3.487, 7.626, 8.278], [10.488, 5.316, 2.276], [1.324, 5.396, 4.116], [9.146, 9.825, 2.427], [6.608, 10.03, 9.141], [0.08, 2.613, 5.391], [2.28, 1.33, 4.981], [3.844, 6.171, 3.73], [7.239, 8.502, 0.514], [9.678, 7.469, 6.343], [6.887, 10.927, 5.675], [2.001, 1.083, 0.505], [4.708, 8.91, 10.744], [7.983, 0.332, 0.46], [7.235, 3.83, 2.79], [2.625, 2.466, 7.746], [0.707, 9.111, 5.431], [7.786, 3.562, 7.545], [6.206, 10.069, 2.414], [7.776, 8.586, 4.606], [6.501, 8.583, 6.888], [1.48, 7.894, 2.936], [5.504, 7.35, 2.229], [0.551, 0.411, 6.832], [5.134, 1.821, 5.657], [1.211, 2.345, 2.598], [1.227, 10.457, 2.197], [9.692, 8.363, 9.194], [2.334, 5.066, 7.955], [2.355, 3.881, 10.919], [6.987, 5.537, 5.196], [2.671, 6.713, 6.003], [7.977, 2.725, 5.091], [0.926, 7.392, 7.957], [10.12, 7.496, 3.448], [5.004, 2.88, 10.768], [4.565, 10.567, 7.119], [7.827, 6.398, 2.807], [9.783, 4.841, 5.02], [0.543, 2.023, 9.409]], "Si": [[8.113, 2.65, 3.466], [2.409, 5.492, 0.232], [2.723, 5.653, 4.815], [0.854, 1.002, 1.736], [7.502, 9.475, 5.976], [0.311, 6.823, 2.249], [5.277, 0.194, 5.836], [3.201, 3.856, 7.227], [6.135, 3.962, 10.912], [0.737, 1.059, 5.337], [8.867, 0.374, 1.775], [4.742, 10.504, 2.992], [2.363, 6.733, 7.598]]}}, "structure_relaxed_by_dft": {"cubic_cell_side_angstrom": 10.934, "positions_angstrom": {"Hf": [[1.669, 0.732, 8.537], [10.743, 9.129, 7.232], [4.93, 9.14, 8.393], [0.611, 3.903, 9.565], [7.467, 8.447, 2.472], [3.131, 10.091, 0.162], [0.203, 3.852, 3.631], [8.769, 6.637, 4.885], [5.881, 5.428, 3.247], [3.332, 7.496, 2.035], [3.602, 2.31, 1.027], [0.104, 9.352, 3.643], [8.015, 7.854, 8.149], [5.972, 6.885, 10.859], [8.314, 4.577, 9.269], [9.414, 3.478, 6.405], [6.24, 3.756, 6.13], [3.687, 2.547, 4.203], [0.491, 7.948, 10.094], [6.363, 10.335, 0.035], [8.634, 4.833, 1.389]], "O": [[10.228, 4.134, 8.073], [4.684, 0.463, 0.532], [9.954, 4.308, 10.66], [8.823, 9.838, 6.903], [2.812, 4.149, 5.53], [8.166, 5.945, 7.924], [3.29, 10.627, 9.195], [4.627, 10.287, 4.49], [10.662, 7.516, 0.961], [2.158, 8.376, 0.313], [4.699, 4.084, 7.306], [5.912, 5.065, 1.176], [3.684, 9.5, 2.195], [4.252, 1.166, 2.799], [3.841, 6.273, 0.301], [10.659, 0.312, 4.358], [3.643, 3.605, 2.492], [1.276, 5.973, 10.106], [10.301, 1.041, 1.381], [0.764, 9.86, 9.047], [7.988, 1.143, 2.912], [9.463, 3.176, 2.822], [6.169, 4.981, 9.615], [8.051, 6.066, 10.862], [1.839, 5.975, 1.676], [7.617, 3.417, 0.078], [6.236, 7.55, 9.035], [5.158, 3.974, 4.459], [3.558, 7.616, 8.272], [10.473, 5.286, 2.269], [1.275, 5.468, 4.078], [9.147, 9.778, 2.436], [6.472, 10.261, 9.057], [0.028, 2.602, 5.423], [2.249, 1.355, 5.004], [3.822, 6.177, 3.72], [7.254, 8.476, 0.508], [9.434, 7.526, 6.474], [6.849, 0.027, 5.605], [2.043, 1.0, 0.588], [4.769, 8.854, 10.645], [8.043, 0.313, 0.445], [7.156, 3.798, 2.764], [2.461, 2.55, 7.76], [0.662, 9.022, 5.488], [7.718, 3.378, 7.563], [6.211, 10.073, 2.383], [7.806, 8.617, 4.573], [6.549, 8.619, 6.82], [1.5, 7.895, 2.955], [5.504, 7.354, 2.239], [0.561, 0.386, 6.869], [5.07, 1.828, 5.606], [1.253, 2.376, 2.654], [1.249, 10.468, 2.406], [9.672, 8.293, 9.132], [2.3, 5.131, 7.943], [2.359, 3.866, 10.916], [6.966, 5.532, 5.176], [2.658, 6.759, 5.987], [7.911, 2.751, 5.068], [0.951, 7.456, 7.966], [10.135, 7.421, 3.528], [4.962, 2.899, 10.724], [4.502, 10.505, 6.995], [7.822, 6.375, 2.81], [9.766, 4.864, 5.07], [0.562, 1.964, 9.56]], "Si": [[8.061, 2.642, 3.448], [2.416, 5.483, 0.236], [2.679, 5.702, 4.795], [0.905, 0.987, 1.831], [7.548, 9.555, 5.924], [0.344, 6.783, 2.311], [5.231, 0.197, 5.746], [3.111, 3.9, 7.207], [6.087, 3.981, 10.882], [0.711, 1.061, 5.37], [8.892, 0.348, 1.786], [4.733, 10.518, 2.906], [2.383, 6.792, 7.592]]}}, "run_times": ["melt and quench on the learned potential PET-MAD-S 1.6 (with VASP's single points, to correct its pressure), 6 runs (99 to 102 atoms): 5,081 to 6,735 s each on 4 vCPUs (AMD EPYC).", "r²SCAN+rVV10 relaxation in VASP, 6 runs (99 to 102 atoms): 626 to 2,358 s each on 16 vCPUs (AMD EPYC, Intel Xeon).", "r²SCAN response to a field in VASP, 4 runs (102 atoms): 1,164 to 1,713 s each on 16 vCPUs (AMD EPYC).", "r²SCAN+rVV10 force constants in VASP, 4 runs (102 atoms): 696 to 1,017 s each on 16 vCPUs (AMD EPYC).", "r²SCAN+rVV10 elastic constants in VASP, 6 runs (99 to 102 atoms): 999 to 1,406 s each on 16 vCPUs (AMD EPYC).", "HSE06 levels in VASP, 4 runs (102 atoms): 182 to 434 s each on 16 vCPUs (AMD EPYC).", "r²SCAN optical spectrum in VASP, 4 runs (102 atoms): 438 to 1,038 s each on 16 vCPUs (AMD EPYC, Intel Xeon)."]}